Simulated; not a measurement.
{"formula": "Ga2O3", "crystal": "α-Ga2O3", "space_group": "R-3c", "property": "how much a point defect lowers the lattice thermal conductivity", "of": {"defect": "Cl on O's site", "site": "18e (0.3033, 0, 0.25)", "charge": 1, "unpaired_electrons": 0, "guest's_distance_from_that_site_in_r²SCAN_Å": 0.16, "masses_amu": {"Cl": 35.4, "O": 16.0}, "1e20_per_cm3_as_percent_of_the_atoms": 0.097}, "series": ["Defects on O's site in α-Ga2O3, at a charge of +1, as scatterers of heat", "Cl on O's site in α-Ga2O3, at each charge, as a scatterer of heat", "Cl on O's site in different crystals, at a charge of +1, as a scatterer of heat"], "method": {"programs": "VASP 6.6.1 for the forces, phono3py 4.13 for three-phonon scattering and the Boltzmann equation, FourPhonon 1.3 for four-phonon scattering, and our own scripts for the sum over the three lowest branches, isotope scattering (by Tamura's formula), relaxations, force constants and T-matrix", "steps": ["The defect's spin and starting structure were taken from a separate search of ours in VASP, among several structures. By that search's energies in r²SCAN, set against HSE06's band edges, this is its stable charge for Fermi levels from 0 to 4.62 eV above the valence-band top, in a gap of 4.64 eV.", "It was relaxed in r²SCAN in supercells of 80 and 160 sites, and from r²SCAN's structure in HSE06 and in PBEsol in 80, each at that method's own lattice constants, in a uniform background charge. Its distances and stretching constants are given for the large supercell in r²SCAN, and for the small one in the other two.", "In each of those, force constants were calculated for the guest and its first neighbours, and for any far-moved or spin-bearing atoms and their neighbours, by moves of ±0.02 Å, with symmetry used for equivalent atoms. In r²SCAN's small supercell that was done for the nearest 19 atoms, out to about the second neighbours, and every method takes the outer ones' part from there. HSE06 and PBEsol take the change from the small supercell to the large one from r²SCAN. Further out, to about 8 Å, the change in the force constants comes from the defect's strain and the pure crystal's third-order constants.", "Each phonon's rate of scattering is the T-matrix's, which holds to all orders for one defect in an endless crystal (after Mingo and others, 2010). It's averaged over the defect's orientations, multiplied by the concentration, and added to the phonon's other rates. A rate that is given for a frequency is a weighted mean over the phonons within about 12% of it, each scaled to it as the fourth power (or within about 20% and as the square, for the pure crystal's). So near a sharp resonance it can be far from the rate at that very frequency. Mass and bonds interfere, so their separate parts don't add up to the whole. A resonance here is a frequency at which one scattering channel's phase shift rises through an odd multiple of π/2, where that channel scatters as strongly as it can. It may be sharp or very broad, and is counted only if the shift goes on by at least 0.1π before it falls back. The shifts are found with the crystal's spectrum smoothed over about 0.2% of its highest frequency, so a resonance that needs a sharper feature of that spectrum, such as a flat band's edge, isn't counted. In 200 tests on coarser grids of frequencies and wavevectors, 96% gave the same result within 3%. In the others the lowest resonance moved by up to 60%, or was found on only one grid.", "The pure crystal was relaxed in each method, at 0 K and with no thermal expansion. HSE06's was relaxed in r²SCAN with the hybrid's change in the forces and stress added, as found in a supercell of 80 atoms.", "Its harmonic force constants come from moving each atom by ±0.02 Å, in r²SCAN in a supercell of 160 atoms. HSE06's and PBEsol's are those, plus the method's own difference from r²SCAN in 80 atoms. Each supercell has one k-point, away from Γ, and a cutoff of 420 eV. The dipoles' long-range part has VASP's Born charges in PBEsol, and the electronic permittivity in r²SCAN from our DFT code. It's multiplied by 1.05 in HSE06 and 0.90 in PBEsol, as fitted to their distant force constants.", "Its third- and fourth-order constants were fitted to the forces in small, randomly shaken supercells, in r²SCAN and in PBEsol. HSE06 has no fit of its own. It takes r²SCAN's, with the third order multiplied by 0.96, the ratio of the two methods' cubic forces in one shaken supercell.", "The conductivity is the lattice's alone, with three-phonon, four-phonon and natural isotope scattering, and is a mean over directions unless one is named. Relaxation times were summed over a mesh of 2,535 wavevectors, except in the three lowest branches, which our own script summed over 6,000 distinct ones that crowd towards Γ. There the three- and four-phonon rates are interpolated, with the three-phonon ones near Γ calculated on meshes two and four times as fine. For longer waves than were calculated, both are taken to fall as the square of the frequency. What the full solution of the Boltzmann equation adds to the relaxation times' result was taken from a mesh of 441 wavevectors, and the tunnelling between branches was added."], "known_error": "This method missed our pass mark against measurements at 300 K. For 11 impurities that give few free carriers, r²SCAN's added thermal resistivity is typically off by a factor of 1.6, either way, where the mark was 1.5. The worst three are off by 2.5 to 3, and the conductivity itself typically by 22%. Of 21 pairs of their samples that differ clearly, 15 are in the right order. A twelfth impurity gave no result. No oxide is in that check. It's much worse for dopants that give free carriers. For five in Si, 3C-SiC and GaN, the measured added resistivity is typically four times r²SCAN's, and can be far more, probably because the carriers' own scattering is left out. So these values aren't those of a crystal with that many free carriers. The change in the force constants is cut off beyond the nearest atoms, in every method alike. Against r²SCAN's own forces for a frozen sound wave, on ten dopants, that put the bonds' part of the scattering off by about 10% in the middle of the acoustic band, and by a typical factor of 1.5 (2.7 at worst) at the lowest frequencies tested, either way. Against published calculations of 12 defects, r²SCAN's added resistivity is within 40% for nine. For three shallow dopants it's about two to four times smaller than theirs, which we haven't explained."}, "results": {"r²SCAN": {"mean_conductivity_at_300_K_without_free_carriers_W_per_m_K": {"pure": 16.2, "1e17 per cm³": 16.2, "1e18 per cm³": 16.2, "1e19 per cm³": 16.0, "1e20 per cm³": 14.7, "1e21 per cm³": 9.92}, "defects_per_cm3_that_lower_it_by": {"a tenth": 1.1e+20, "half": "over 1e21"}, "with_1e20_defects_per_cm3": {"fall_at_300_K_percent": 8.9, "added_thermal_resistivity_at_300_K_m_K_per_kW": 6.1, "conductivity_at_300_K_with_part_of_the_scattering_W_per_m_K": {"the change of mass alone": 16.1, "the change of the bonds alone": 14.8}, "other_conductivities_W_per_m_K": {"across c, at 300 K": {"pure": 16.4, "with_defects": 15.0}, "along c, at 300 K": {"pure": 15.7, "with_defects": 14.2}, "at 200 K": {"pure": 28.0, "with_defects": 23.9}, "at 400 K": {"pure": 11.6, "with_defects": 10.8}, "at 600 K": {"pure": 7.45, "with_defects": 7.18}, "with boundaries that limit free paths to 20 nm, at 300 K": {"pure": 5.98, "with_defects": 5.49}, "with boundaries that limit free paths to 100 nm, at 300 K": {"pure": 9.24, "with_defects": 8.3}, "with boundaries that limit free paths to 1000 nm, at 300 K": {"pure": 13.1, "with_defects": 11.8}}, "below_which_half_of_the_heat_is_carried_by_relaxation_times_at_300_K": {"frequency_THz": {"pure": 2.6}, "free_path_nm": {"pure": 65}}, "mean_scattering_rates_of_phonons_at_300_K_per_ns": {"1.5 THz": {"by_the_defects": 0.9, "by_their_mass_alone": 0.017, "by_their_bonds_alone": 0.87, "in_the_pure_crystal": 40}, "2 THz": {"by_the_defects": 3.3, "by_their_mass_alone": 0.055, "by_their_bonds_alone": 3.2, "in_the_pure_crystal": 70}, "3 THz": {"by_the_defects": 45, "by_their_mass_alone": 0.28, "by_their_bonds_alone": 42, "in_the_pure_crystal": 180}, "4 THz": {"by_the_defects": 84, "by_their_mass_alone": 0.74, "by_their_bonds_alone": 81, "in_the_pure_crystal": 370}, "6 THz": {"by_the_defects": 75, "by_their_mass_alone": 0.96, "by_their_bonds_alone": 65, "in_the_pure_crystal": 420}, "8 THz": {"by_the_defects": 100, "by_their_mass_alone": 10, "by_their_bonds_alone": 110, "in_the_pure_crystal": 850}}}, "lowest_resonance": {"frequency_THz": 3.4}, "the_guest's_neighbours": [{"to": "2 Ga", "distance_Å": 2.21, "stretching_constant_eV_per_Å2": 8.1}, {"to": "2 Ga", "distance_Å": 2.37, "stretching_constant_eV_per_Å2": 3.8}], "O's_neighbours_in_the_pure_crystal": [{"to": "2 Ga", "distance_Å": 1.93, "stretching_constant_eV_per_Å2": 6.8}, {"to": "2 Ga", "distance_Å": 2.07, "stretching_constant_eV_per_Å2": 1.5}], "principal_stiffnesses_against_moving_that_atom_alone_eV_per_Å2": {"Cl": [7.2, 15.8, 22.2], "O in the pure crystal": [9.3, 15.6, 21.4]}}, "HSE06": {"mean_conductivity_at_300_K_without_free_carriers_W_per_m_K": {"pure": 14.6, "1e17 per cm³": 14.6, "1e18 per cm³": 14.5, "1e19 per cm³": 14.4, "1e20 per cm³": 13.2, "1e21 per cm³": 8.85}, "defects_per_cm3_that_lower_it_by": {"a tenth": 1.1e+20, "half": "over 1e21"}, "with_1e20_defects_per_cm3": {"fall_at_300_K_percent": 9.1, "added_thermal_resistivity_at_300_K_m_K_per_kW": 6.9, "conductivity_at_300_K_with_part_of_the_scattering_W_per_m_K": {"the change of mass alone": 14.5, "the change of the bonds alone": 13.3}, "other_conductivities_W_per_m_K": {"across c, at 300 K": {"pure": 14.7, "with_defects": 13.4}, "along c, at 300 K": {"pure": 14.4, "with_defects": 13.0}, "at 200 K": {"pure": 24.8, "with_defects": 21.1}, "at 400 K": {"pure": 10.4, "with_defects": 9.78}, "at 600 K": {"pure": 6.83, "with_defects": 6.57}, "with boundaries that limit free paths to 20 nm, at 300 K": {"pure": 5.68, "with_defects": 5.23}, "with boundaries that limit free paths to 100 nm, at 300 K": {"pure": 8.57, "with_defects": 7.71}, "with boundaries that limit free paths to 1000 nm, at 300 K": {"pure": 11.9, "with_defects": 10.7}}, "below_which_half_of_the_heat_is_carried_by_relaxation_times_at_300_K": {"frequency_THz": {"pure": 2.6}, "free_path_nm": {"pure": 58}}, "mean_scattering_rates_of_phonons_at_300_K_per_ns": {"1.5 THz": {"by_the_defects": 1.3, "by_their_mass_alone": 0.018, "by_their_bonds_alone": 1.2, "in_the_pure_crystal": 47}, "2 THz": {"by_the_defects": 4.7, "by_their_mass_alone": 0.056, "by_their_bonds_alone": 4.6, "in_the_pure_crystal": 82}, "3 THz": {"by_the_defects": 72, "by_their_mass_alone": 0.28, "by_their_bonds_alone": 69, "in_the_pure_crystal": 220}, "4 THz": {"by_the_defects": 85, "by_their_mass_alone": 0.6, "by_their_bonds_alone": 84, "in_the_pure_crystal": 420}, "6 THz": {"by_the_defects": 77, "by_their_mass_alone": 0.88, "by_their_bonds_alone": 68, "in_the_pure_crystal": 470}, "8 THz": {"by_the_defects": 110, "by_their_mass_alone": 12, "by_their_bonds_alone": 120, "in_the_pure_crystal": 980}}}, "lowest_resonance": {"frequency_THz": 3.3}, "the_guest's_neighbours": [{"to": "2 Ga", "distance_Å": 2.22, "stretching_constant_eV_per_Å2": 7.7}, {"to": "2 Ga", "distance_Å": 2.37, "stretching_constant_eV_per_Å2": 3.8}], "O's_neighbours_in_the_pure_crystal": [{"to": "2 Ga", "distance_Å": 1.92, "stretching_constant_eV_per_Å2": 6.3}, {"to": "2 Ga", "distance_Å": 2.08, "stretching_constant_eV_per_Å2": 1.1}], "principal_stiffnesses_against_moving_that_atom_alone_eV_per_Å2": {"Cl": [7.3, 15.5, 21.6], "O in the pure crystal": [9.4, 15.5, 21.3]}}, "PBEsol": {"mean_conductivity_at_300_K_without_free_carriers_W_per_m_K": {"pure": 15.1, "1e17 per cm³": 15.1, "1e18 per cm³": 15.1, "1e19 per cm³": 14.9, "1e20 per cm³": 13.8, "1e21 per cm³": 9.27}, "defects_per_cm3_that_lower_it_by": {"a tenth": 1.2e+20, "half": "over 1e21"}, "with_1e20_defects_per_cm3": {"fall_at_300_K_percent": 8.8, "added_thermal_resistivity_at_300_K_m_K_per_kW": 6.4, "conductivity_at_300_K_with_part_of_the_scattering_W_per_m_K": {"the change of mass alone": 15.0, "the change of the bonds alone": 13.8}, "other_conductivities_W_per_m_K": {"across c, at 300 K": {"pure": 15.4, "with_defects": 14.1}, "along c, at 300 K": {"pure": 14.4, "with_defects": 13.0}, "at 200 K": {"pure": 26.0, "with_defects": 22.2}, "at 400 K": {"pure": 10.8, "with_defects": 10.1}, "at 600 K": {"pure": 6.99, "with_defects": 6.73}, "with boundaries that limit free paths to 20 nm, at 300 K": {"pure": 5.72, "with_defects": 5.26}, "with boundaries that limit free paths to 100 nm, at 300 K": {"pure": 8.75, "with_defects": 7.88}, "with boundaries that limit free paths to 1000 nm, at 300 K": {"pure": 12.3, "with_defects": 11.1}}, "below_which_half_of_the_heat_is_carried_by_relaxation_times_at_300_K": {"frequency_THz": {"pure": 2.5}, "free_path_nm": {"pure": 62}}, "mean_scattering_rates_of_phonons_at_300_K_per_ns": {"1.5 THz": {"by_the_defects": 1.1, "by_their_mass_alone": 0.02, "by_their_bonds_alone": 1.1, "in_the_pure_crystal": 43}, "2 THz": {"by_the_defects": 4.1, "by_their_mass_alone": 0.063, "by_their_bonds_alone": 3.9, "in_the_pure_crystal": 75}, "3 THz": {"by_the_defects": 65, "by_their_mass_alone": 0.32, "by_their_bonds_alone": 60, "in_the_pure_crystal": 200}, "4 THz": {"by_the_defects": 75, "by_their_mass_alone": 0.67, "by_their_bonds_alone": 72, "in_the_pure_crystal": 380}, "6 THz": {"by_the_defects": 75, "by_their_mass_alone": 1.2, "by_their_bonds_alone": 64, "in_the_pure_crystal": 420}, "8 THz": {"by_the_defects": 110, "by_their_mass_alone": 12, "by_their_bonds_alone": 120, "in_the_pure_crystal": 940}}}, "lowest_resonance": {"frequency_THz": 3.3}, "the_guest's_neighbours": [{"to": "2 Ga", "distance_Å": 2.22, "stretching_constant_eV_per_Å2": 7.5}, {"to": "2 Ga", "distance_Å": 2.37, "stretching_constant_eV_per_Å2": 3.8}], "O's_neighbours_in_the_pure_crystal": [{"to": "2 Ga", "distance_Å": 1.93, "stretching_constant_eV_per_Å2": 6.1}, {"to": "2 Ga", "distance_Å": 2.08, "stretching_constant_eV_per_Å2": 1.3}], "principal_stiffnesses_against_moving_that_atom_alone_eV_per_Å2": {"Cl": [6.6, 14.5, 20.4], "O in the pure crystal": [8.5, 14.4, 19.7]}}}, "agreement": "At 300 K, 1e20 of these defects per cm³ lower the mean conductivity by 8.9% in r²SCAN, 9.1% in HSE06 and 8.8% in PBEsol. So the methods agree closely on the added resistivity, whose largest value is 1.14 times the smallest. Beside that of the O that it replaces, the guest's mean stiffness is 2% lower in r²SCAN, 4% lower in HSE06 and 2% lower in PBEsol. In every method the change of the bonds alone scatters more than that of mass. The lowest resonance is at 3.4 THz in r²SCAN, 3.3 THz in HSE06 and 3.3 THz in PBEsol.", "structure": {"host": {"cell_in_Å": {"r²SCAN": {"a": 4.996, "c": 13.465}, "HSE06": {"a": 4.986, "c": 13.454}, "PBEsol": {"a": 5.004, "c": 13.452}}, "sites_in_r²SCAN": [["Ga", "12c", 0.0, 0.0, 0.1448], ["O", "18e", 0.3033, 0.0, 0.25]], "starting_structure": "a measured one from the Crystallography Open Database"}, "the_guest's_place_in_r²SCAN_as_fractions_of_the_cell": [0.336, 0.0, 0.25], "nearby_atoms_in_r²SCAN_in_Å_from_the_guest_with_x_along_a_and_y_in_the_plane_of_a_and_b": [["Cl", 0.0, 0.0, 0.0], ["Ga", 1.01, 1.69, -1.01], ["Ga", 1.01, -1.69, 1.01], ["Ga", -1.79, 0.06, -1.56], ["Ga", -1.79, -0.06, 1.56], ["O", -2.44, 1.29, -0.02], ["O", -2.44, -1.29, 0.02], ["O", -0.68, 1.47, -2.29], ["O", -0.68, -1.47, 2.28], ["O", 1.63, 0.19, -2.29], ["O", 1.63, -0.19, 2.29], ["O", -0.93, -1.53, -2.24], ["O", -0.93, 1.53, 2.24], ["O", 2.62, -1.34, 0.04], ["O", 2.62, 1.34, -0.04], ["O", 0.07, 3.04, -0.03], ["O", 0.07, -3.04, 0.03]]}, "notes": {"on all the methods": ["These values are for this defect alone, spread at random, with no clusters or precipitates. The higher concentrations may be far more than the crystal can dissolve.", "A charged defect comes with free carriers or with other defects that balance its charge, and their own scattering is left out, as is any heat that carriers conduct. For a shallow dopant, the free carriers can scatter more than the dopant does.", "The charge's pull on the ions is included only within the supercell. In 16 tests in r²SCAN, carrying it on to 11 Å by Coulomb's law typically raised the added resistivity by about 10% (from −4 to +21%), so it's probably a little low here, unless other charges screen that pull. The rates at the lowest frequencies typically rose by half, and at most nearly threefold, while some others fell. In 56 more tests it moved the lowest resonance by over 10% in about a tenth, and at most by a factor of two.", "Spin–orbit coupling is left out.", "In r²SCAN, the added resistivity at 1e20 per cm³ changes by 1.1% without the finest mesh of wavevectors, by relaxation times, and by under 0.1% if the second neighbours' own force constants come from the strain alone.", "One of the pure crystal's shear moduli can be found from its long waves in two ways, which elasticity requires to agree. As speeds of sound, they differ by 13% in r²SCAN, probably from errors in the supercell's most distant force constants. ", "The pure crystal's own force constants and scattering rates were calculated once beforehand, in 842 core-hours, which the runs below leave out.", "VASP prints its BRMIX warning once in a charged cell's first, rough run, since that starts from neutral atoms' density. That one is harmless."]}, "run_times": ["r²SCAN relaxation in VASP (80 atoms): 618 s on 16 vCPUs (Intel Xeon).", "r²SCAN force constants in VASP, 3 runs (80 atoms): 2,006 to 4,593 s each on 16 vCPUs (AMD EPYC, Intel Xeon).", "the change in the force constants, and the supercell's stability, 4 runs: 1 to 2 s each on 4 vCPUs (AMD EPYC, Intel Xeon).", "r²SCAN relaxation in VASP, 2 runs (160 atoms): 741 to 1,581 s each on 32 vCPUs (AMD EPYC, Intel Xeon).", "r²SCAN force constants in VASP, 8 runs (160 atoms): 1,677 to 5,884 s each on 32 vCPUs (AMD EPYC, Intel Xeon).", "the T-matrix, and the Boltzmann equation in phono3py, 3 runs: 175 to 236 s each on 16 vCPUs (AMD EPYC, Intel Xeon).", "the scattering's phase shifts, for any resonances, 3 runs: 72 to 93 s each on 16 vCPUs (AMD EPYC).", "HSE06 relaxation in VASP (80 atoms): 883 s on 32 vCPUs (AMD EPYC).", "HSE06 force constants in VASP, 8 runs (80 atoms): 2,012 to 2,931 s each on 32 vCPUs (AMD EPYC, Intel Xeon).", "PBEsol relaxation in VASP (80 atoms): 184 s on 16 vCPUs (Intel Xeon).", "PBEsol force constants in VASP (80 atoms): 2,730 s on 16 vCPUs (Intel Xeon)."]}